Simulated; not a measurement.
{"formula": "Ca4Ta2O9", "space_group": "P6_3/m", "property": "relaxed structure and formation energy", "method": {"name": "r²SCAN", "program": "dft", "known_error": "On oxides and halides in our tests, it missed measured formation enthalpies by 0.07 eV per atom and volumes by 1% on average. Its competing phases and elements may have used any of our builds. Put on one zero, their energies agreed within 0.13 meV per atom in nine of ten, but about one magnetic run in fifty ended in another state."}, "notes": ["A learned potential took the relaxation's first steps, and DFT finished it. No distortion of lower symmetry was looked for, except any that an order of spins or orbitals brings, so the crystal may be unstable against one.", "The values with spin–orbit coupling rest on a further run, with no atom moved. All the others leave it out.", "The hull is built from a list of measured and predicted phases of these elements, in the same method. Most of those were relaxed by a learned potential and then loosely by DFT, which in a few left the potential's cell as it was.", "In our tests the cohesive energies of 22 transition metals missed by 0.4 eV per atom on average, and a compound carries its elements' errors in proportion.", "A label such as Ca1 counts that element's sites, in the structure's order.", "The formation energy is relative to fcc Ca, bcc Ta and O₂ molecules.", "The relaxed crystal is itself among the listed phases, one from the Materials Project.", "In a wide-gap oxide of Ti, V, Nb, Ta, Mo or W, the gap in r²SCAN is typically 0 to 15% below the measured edge of absorption, by our tests."], "structure": {"cell": {"a": 5.655, "c": 15.022}, "sites": [["Ca", "2a", 0, 0, 0.25], ["Ca", "2b", 0, 0, 0], ["Ca", "4f", "1/3", "2/3", 0.1424], ["Ta", "4f", "1/3", "2/3", 0.6499], ["O", "6h", 0.428, 0.0329, 0.25], ["O", "12i", 0.057, 0.3437, 0.598]], "relaxed_in": "r²SCAN", "before_relaxation": {"source": "a calculated one from the Alexandria database", "space_group": "P-3", "cell": {"a": 5.703, "c": 15.232}, "sites": [["Ca", "1a", 0, 0, 0], ["Ca", "1b", 0, 0, 0.5], ["Ca", "2c", 0, 0, 0.2396], ["Ca", "2d", "1/3", "2/3", 0.1435], ["Ca", "2d", "1/3", "2/3", 0.3586], ["Ta", "2d", "1/3", "2/3", 0.6486], ["Ta", "2d", "1/3", "2/3", 0.8483], ["O", "6g", 0.0334, 0.426, 0.7501], ["O", "6g", 0.0556, 0.7076, 0.5962], ["O", "6g", 0.057, 0.7152, 0.9006]]}}, "values": {"formation_energy_eV_per_atom": -3.309, "energy_above_hull_meV_per_atom": 34, "cohesive_energy_eV_per_atom": 6.63, "band_gap_eV": 5.07, "gap_is_direct": false, "least_direct_gap_eV": 5.2, "density_g_per_cm3": 5.32, "volume_Å3_per_atom": 13.87, "magnetic_order": "none", "formation_energy_with_spin_orbit_eV_per_atom": -3.307, "band_gap_with_spin_orbit_eV": 5.03, "least_direct_gap_with_spin_orbit_eV": 5.14, "dimensions_of_bonding": 3, "is_polar": false, "nearest_neighbours_Å": {"Ta–O": 1.88, "Ca–O": 2.28}, "neighbours": {"Ca1": "9 O (3 at 2.33 and 6 at 2.91 Å) [3 more O at 3.33 Å]", "Ca2": "6 O at 2.33 Å [CaO₆ octahedron, angles 84 to 96°]", "Ca3": "6 O (3 at 2.28 and 3 at 2.47 Å)", "Ta": "6 O (3 at 1.88 and 3 at 2.16 Å) [TaO₆ octahedron, uneven bonds, angles 77 to 104°]", "O1": "2 Ta at 2.16 Å and 3 Ca (1 at 2.33 and 2 at 2.47 Å)", "O2": "1 Ta at 1.88 Å and 3 Ca (1 at 2.28, 1 at 2.33 and 1 at 2.91 Å)"}, "shortest_distances_of_other_pairs_Å": {"Ta–Ta": 3.01, "Ca–Ca": 3.23, "Ca–Ta": 3.27}, "lowest_mixture_of_other_formulas": [{"formula": "Ca5Ta4O15", "space_group": "P-3c1", "share_of_atoms": 0.8, "formation_energy_eV_per_atom": -3.33, "structure_is_by_analogy": true}, {"formula": "CaO", "space_group": "Fm-3m", "share_of_atoms": 0.2, "formation_energy_eV_per_atom": -3.219, "structure_is_from": "the Materials Project"}], "energy_above_that_mixture_meV_per_atom": -1}, "notes_on_the_results": {"notes": ["The crystal's relaxation began in space group P-3 with 30 atoms in the primitive cell, and ended within 0.03 Å of the higher symmetry of space group P6_3/m.", "Through its 9 O, Ca1 shares faces with 2 Ca, and edges with 6 Ca and 6 Ta. Through its 6 O, Ca2 shares faces with 2 Ca, and corners with 6 Ca (Ca–O–Ca 116°) and 6 Ta. Through its 6 O, Ca3 shares a face with 1 Ca, edges with 3 Ca and 3 Ta, and corners with 3 Ca (Ca–O–Ca 116°) and 3 Ta. Through its 6 O, Ta shares a face with 1 Ta, edges with 6 Ca, and corners with 6 Ca.", "The crystal lies 34 meV per atom above another structure of this formula, one from the Materials Project in space group P2_1/c. That structure has a formation energy of −3.342 eV per atom and 12.7 Å³ per atom, and is listed with 60 atoms in its primitive cell. On its own mesh of k-points, that structure's gap is 4.5 eV in r²SCAN.", "No moments survive from a start with parallel spins.", "The band gap is indirect, from M to Γ. The least direct gap lies at Γ."]}, "run_times": {"relaxation_and_ground_state": ["The learned potential PET-MAD, first guess at the structure, which DFT may not use (30 atoms): 15 s on 4 vCPUs (AMD EPYC).", "r²SCAN single point (30 atoms, 32 k-points, spin-polarised): 8 s on 16 vCPUs (AMD EPYC).", "r²SCAN single point (30 atoms, 32 k-points): 15 s on 4 vCPUs (AMD EPYC).", "r²SCAN relaxation, 2 runs (30 atoms): 10 s (96 k-points, 2 steps) and 22 s (32 k-points, 12 steps) on 16 vCPUs (AMD EPYC).", "r²SCAN single point with band energies, 2 runs (30 atoms, 32 k-points): 13 s (bands at 16 k-points) and 15 s (bands at 40 k-points) on 16 vCPUs (AMD EPYC).", "r²SCAN+SOC single point with band energies (30 atoms, 32 k-points, bands at 8 k-points): 26 s on 16 vCPUs (AMD EPYC).", "Together these used 27 vCPU-minutes."]}}